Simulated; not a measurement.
{"formula": "V4FeRu3", "space_group": "Pmmm", "property": "magnetic moments under pressure", "method": {"name": "r²SCAN, from cells of slightly less and more volume with the shape and atoms relaxed, at 0 K", "program": "dft", "known_error": "In our tests of r²SCAN on three strongly magnetic metals, the net moment's fall with pressure was within 12% of the measured one in two of them, but three times too small in YFe₂, and in 29 crystals whose d ln m/d ln V was 1 or more, another meta-GGA found no magnetic order in half, and typically differed by a factor of two in the rest."}, "notes": ["The remaining notes are on the crystal's structure and ground state.", "r²SCAN puts the magnetic metals Cr, Fe and Co too low in energy beside many of their compounds, so one that has been made can seem unstable, most of all where that element is among its competing phases.", "r²SCAN can give a metal moments that are too large, or that the real one lacks, and can choose the wrong order."], "values": {"log_moment_slope_with_log_volume": 4.3, "hydrostatic_bulk_modulus_GPa": 227}, "structure": {"cell": {"a": 2.972, "b": 4.218, "c": 8.399}, "sites": [["V", "1a", 0, 0, 0], ["V", "1c", 0, 0, 0.5], ["V", "2r", 0, 0.5, 0.2416], ["Fe", "1f", 0.5, 0.5, 0], ["Ru", "1h", 0.5, 0.5, 0.5], ["Ru", "2s", 0.5, 0, 0.2487]], "relaxed_in": "r²SCAN", "starting_structure": "a calculated one from the Alexandria database"}, "ground_state": {"method": "r²SCAN", "program": "dft", "energy_above_hull_meV_per_atom": 57, "magnetic_order": "ferrimagnetic"}, "notes_on_the_results": {"notes": ["With 2% less and more volume (steps of 0.02 in ln V), and the shape and atoms relaxed, in the same magnetic order, the pressure changes by +4.77 and −4.31 GPa, which is a bulk modulus of 227 GPa. Each 1% of volume changes a by 0.29%, b by 0.36% and c by 0.35%.", "The integral of the spin density's size, which is 0.73 μB per atom, changes by −8.40% when squeezed and by +8.79% when stretched, so d ln m/d ln V is 4.30. The net moment changes by +0.131 and −0.134 μB per formula unit."]}, "run_times": {"this_property": ["r²SCAN relaxation in a fixed cell, 8 runs (8 atoms, 840 k-points, spin-polarised, 3 steps): 26 to 52 s each on 16 vCPUs (Intel Xeon), summing to 5.8 min."]}}